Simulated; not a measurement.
{"formula": "SrPt3Au9", "space_group": "C2/m", "property": "electric field gradients and quadrupole couplings", "method": {"name": "r²SCAN", "program": "dft", "known_error": "These runs use's own PAW data, which differ from the ground state's."}, "notes": ["The gradients are for atoms at rest. Vzz is the tensor's principal value of largest size. A coupling is the size of eQVzz/h, for the isotope's tabulated quadrupole moment Q (Stone, IAEA, INDC(NDS)-0833, 2021). A site's number counts its element's sites in the structure's order.", "Spin–orbit coupling is left out, which can move the gradients at and beside Pt and Au. In our tests it moved some heavy elements' by next to nothing, and Bi's in Bi₂Se₃ by over half."], "caution": "Some of these results are doubtful; see the notes after them.", "values": {"sites": {"Sr": {"Vzz_1e21_V_per_m2": 2.57, "asymmetry": 0.3, "isotope": "87Sr", "quadrupole_coupling_size_MHz": 19.0, "highest_NQR_line_MHz": 3.14}, "Pt1": {"Vzz_1e21_V_per_m2": -12.4, "asymmetry": 0.89}, "Pt2": {"Vzz_1e21_V_per_m2": -16.5, "asymmetry": 0.34}, "Au1": {"Vzz_1e21_V_per_m2": -23.7, "asymmetry": 0.45, "Vzz_axis": "at 42° to its shortest bond (to Au)", "isotope": "197Au", "quadrupole_coupling_size_MHz": 313, "highest_NQR_line_MHz": 162}, "Au2": {"Vzz_1e21_V_per_m2": -25.2, "asymmetry": 0.27, "Vzz_axis": "at 34° to its shortest bond (to Pt)", "isotope": "197Au", "quadrupole_coupling_size_MHz": 333, "highest_NQR_line_MHz": 168}, "Au3": {"Vzz_1e21_V_per_m2": -16.1, "asymmetry": 0.86, "Vzz_axis": "at 40° to its shortest bond (to Pt)", "isotope": "197Au", "quadrupole_coupling_size_MHz": 212, "highest_NQR_line_MHz": 119}}}, "structure": {"cell": {"a": 5.67, "b": 13.194, "c": 7.06, "beta": 112.36}, "sites": [["Sr", "2a", 0, 0, 0], ["Pt", "2c", 0, 0, 0.5], ["Pt", "4e", 0.25, 0.25, 0], ["Au", "2d", 0, 0.5, 0.5], ["Au", "8j", 0.1104, 0.3898, 0.2189], ["Au", "8j", 0.1529, 0.1724, 0.3403]], "relaxed_in": "r²SCAN", "starting_structure": "a calculated one from the Alexandria database"}, "ground_state": {"method": "r²SCAN", "program": "dft", "energy_above_hull_meV_per_atom": 24, "magnetic_order": "none"}, "notes_on_the_results": {"notes": ["By Löwdin's projections in the DFT code, Au1's d orbitals hold 9.71 electrons, and dxy + dx²−y² − (dxz + dyz)/2 − dz² is +0.04, with z along the axis of Vzz; Au2's d orbitals hold 9.72 electrons, and dxy + dx²−y² − (dxz + dyz)/2 − dz² is +0.06, with z along the axis of Vzz; Au3's d orbitals hold 9.76 electrons, and dxy + dx²−y² − (dxz + dyz)/2 − dz² is +0.05, with z along the axis of Vzz. These counts move charge from anions to cations, so they compare only between sites with like neighbours, and to about 0.03 electron. A positive imbalance makes Vzz more positive, but uneven p orbitals, which aren't counted, often outweigh it.", "The gradient at Pt1 and Pt2 is what is left of large parts that cancel.", "The gradient at Au1, Au2 and Au3 is less sure than the known error says. Those of linear gold(I) were 11 to 38% too small, and those of square-planar gold(III) up to 1.9 mm/s off, most of all where the measured one is near zero.", "At Sr, Pt1 and Pt2, a coarser mesh of k-points may change the gradient by up to a quarter, or by 0.04 × 10²¹ V/m² where it is small.", "We haven't compared a gradient at Pt1 and Pt2 with measurement, so the known error doesn't cover it.", "Where the asymmetry is near 1, Vzz's sign and axis say little."]}, "run_times": {"this_property": ["r²SCAN single point with electric field gradients (13 atoms, 864 k-points): 78 s on 16 vCPUs (Intel Xeon).", "r²SCAN single point with electric field gradients on a coarser k-mesh as a check (13 atoms, 420 k-points): 64 s on 4 vCPUs (Intel Xeon).", "r²SCAN single point (13 atoms, 420 k-points): 26 s on 16 vCPUs (AMD EPYC).", "Together these used 32 vCPU-minutes."]}}